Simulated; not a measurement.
{"title": "HF breaking the Si–O back bond of (*O)₂SiF₂, with NH₃ as the proton's relay, on α-cristobalite SiO₂(101) with 4.9 NH₂ per nm² (after 1 HF)", "sort": "cleavage of a back bond", "process": "chemical etching, by neutral molecules or atoms in a vacuum, with no ions, light or solvent", "equation": "(*O)₂SiF₂ + HF(g) + NH₃(g) → (*O)SiF₃ + *OH + NH₃(g)", "notation": "A star marks an atom that is bound to the rest of the solid, a dot a dangling bond, and (g) one molecule or atom in the gas.", "surface": "α-cristobalite SiO₂(101) with 4.9 NH₂ per nm². On the reacting Si atom, F took the place of NH₂. The surface had already been through (*O)₃SiF + HF(g) → (*O)₂SiF₂ + *OH. Each earlier step gave the lowest such product that a search found, whatever its barrier.", "molecules": ["HF, hydrogen fluoride", "NH₃, ammonia"], "series": [{"series": "A molecule breaks one of a surface atom's bonds (the etchant: HF; the surface: α-cristobalite SiO₂(101) with 4.9 NH₂ per nm²; the site: 1; the bond: to *O (a back bond); the atom's end groups: F₂; the atom's bonds to the solid: 2; the earlier steps: 1 × HF)", "what_changes": "the proton's relay", "here": "NH₃"}, {"series": "A molecule breaks one of a surface atom's bonds (the etchant: HF; the proton's relay: NH₃; the atom's end groups: F₂; the atom's bonds to the solid: 2; the earlier steps: 1 × HF; the kind of bond: one to the solid)", "what_changes": "the surface and its site, and where an atom has unlike bonds the one that breaks", "here": "α-cristobalite SiO₂(101) with 4.9 NH₂ per nm²; site 1; (*O)₂SiF₂; bond to *O (a back bond)"}, {"series": "A molecule breaks one of a surface atom's bonds (the etchant: HF; the proton's relay: NH₃; the surface: α-cristobalite SiO₂(101) with 4.9 NH₂ per nm²; the site: 1; the atom's end groups at first: F; the kind of bond: one to the solid; the earlier steps' gas: HF)", "what_changes": "the number of earlier steps on that atom", "here": "1, (*O)₂SiF₂, bond to *O (a back bond)"}], "method": {"slab": "The slab was cut from the bulk crystal, with two sheets of tetrahedra. Its lowest layers are held at the bulk's places, and their cut bonds are capped with H. Its top was annealed with the learned potential PET-MAD-S 1.6, and r²SCAN+rVV10 then chose among several forms. For this record DFT relaxed all but the 40 held atoms of the slab's 120 (Si₃₂N₇H₂₃O₅₆F₂), in a periodic cell of 12.86 by 12.86 Å at 99° (1.63 nm²) that is 25 Å high. The cell's sides and the held atoms' places were set beforehand, with our DFT code, another plane-wave PAW code.", "dft": "Plane-wave PAW DFT in VASP 6.6.1, with a cutoff of 500 eV, the Γ point alone, Gaussian smearing of 0.01 eV and a dipole correction. Each gas is one molecule in a box, at the same cutoff. The PAW datasets are VASP's F_GW_new, H_GW, N_GW_new, O_GW_new and Si, whose projectors are applied in real space on slabs. Structures were converged on r²SCAN+rVV10's own forces, to 0.03 eV/Å unless a doubt says otherwise, by our optimiser, in which a learned potential only chooses the next point. Each energy is then a single point from a fresh start, with its total moment held at a whole number. Where a closed shell on a slab had orbitals that polarise easily, or a narrow gap, a start with opposed moments was tried too, and a triplet if that won, if the gap was narrow or, in r²SCAN+rVV10, if one atom had filled and empty levels close together. A molecule with a small gap was tried at other total moments. Other methods began from r²SCAN+rVV10's moments, and on a slab kept an open shell's total. The lowest state is given, and that search can miss a lower one. The values in HSE06-D3(BJ), rev-vdW-DF2 and RPBE are such single points on r²SCAN+rVV10's structures, and not those methods' own minima or saddles. RPBE has no dispersion term, so can put a state that dispersion binds, as it does a large adsorbed molecule, far too high. Short launches in RPBE start each run, seed its spins, and print the charges of r²SCAN+rVV10's orbitals, which they then hold still. Their energies and forces, of which VASP can warn, aren't used. HSE06's exact exchange is on VASP's coarser grid (PRECFOCK = Fast), which by an estimate puts about 1% of such cases off by 0.02 to 0.05 eV, or over 10% of a small value.", "search": "Paths were searched with the potential PET-MAD (PET-MAD-S 1.6, learned from r²SCAN without spin), with D3(BJ) added. From 2 choices of reacting atoms it relaxed 179 poses with the bonds half made, tried to climb from 36 of them to saddles, and drove the bonds from 16 other starts, and found 14 paths, repeats included. 6 of the lowest paths were then tried in DFT. The record gives one that runs downhill from the gas if there is one, and otherwise the lowest, preferring those without side reactions. Each saddle has a negative curvature in DFT, and was followed down on both sides. A lower path, or another reaction altogether, may exist. Any barrier between the gas and the path's start wasn't searched for in DFT. Beside those counts, a second search from 40 new starts, with another learned potential, offered DFT two further paths. The lowest product was also sought by a second search, from new starts. Adsorbed forms were then sought again, by 350 relaxations on PET-MAD, this time also keeping those in which a proton passes to a base. Some began on the nearby NH₂ groups, which was only tried for hydrogen halides. DFT relaxed none of the new forms.", "clusters": "A value “on a cluster” is the slab's in HSE06-D3(BJ), plus the named method's less HSE06-D3(BJ)'s on H8F3NO2Si2, which is cut from each structure around the reacting atoms, with H on its 4 cut bonds. A gas is its own cluster. Those runs are PySCF's, all-electron and scalar-relativistic (X2C), with density fitting and no counterpoise correction. The functionals are in x2c-TZVPPall with added diffuse functions, and the VV10 and rVV10 terms are evaluated on densities that were converged without them. CCSD(T) is on restricted Hartree–Fock orbitals in x2c-TZVPPall, with a frozen core, and without the empty natural orbitals that MP2 and HSE06 hardly fill. MP2 adds those orbitals and the step to x2c-QZVPPall with diffuse functions, without extrapolating. Whatever the cluster leaves out, such as most of a molecule's binding by dispersion, stays the hybrid's. In six steps of deposition, ωB97M-V's values on a cluster lay a mean 0.07 eV (6%) from its values on the whole slab in our DFT code, mostly binding more, and 0.19 eV (25%) for one adsorption.", "zero_point_terms": "They are harmonic, from the vibrations of 12 atoms at and around the reacting bonds, with all the others held. DFT's are from central differences of 0.03 Å, which soften the turning of an X–H, so that a free H₂'s or HF's reads up to about 200i cm⁻¹. "}, "known_errors": ["Where 17 saddles from the same search were set against experiments, mostly for small molecules on silicon and metals, r²SCAN+rVV10's energy from the gas was off by 0.38 eV on average (70% of their mean size), and too low in 16. Against seven measured activation energies of eliminations from silanes, halodisilanes and germanes in the gas, r²SCAN+rVV10 with zero-point terms was off by 0.18 eV on average (8%), and missed our mark on the changes between like reactions (0.28 eV off, or about 100% of their mean size). On those molecules ωB97M-V (7%) and CCSD(T) (5%) met our marks. The highest step of one atom's removal didn't predict the measured activation energies of eight whole etches of Si and SiO₂, and missed our mark. Three of those, all by halogens or their atoms, had a stage for which no path to a stable product was found, and the other five were off by 0.8 eV on average (about 80%). These checks, and any counts of repeated searches, are from calculations in our DFT code, another code. The quickest 26 of 28 steps that were searched afresh in both codes had the same sort of outcome, though in one a search found only a part of the path. Their r²SCAN+rVV10 barriers and other energies differed by a mean 0.018 eV (under 2%), and by at most 0.05 eV but for two reaction energies (0.13 and 0.28 eV), whose searches probably found different products. The other 2 weren't compared.", "In a random 44 steps with a whole barrier, a harder search from another seed moved that by a mean 0.04 eV (3%), and lowered no highest saddle by over 0.05 eV, but in two it found only a barrier 0.3 or 0.5 eV (5 or 48%) higher. Of eight with a partial or stray path, it lowered one by 1.05 eV (75% of those barriers' mean). Of 11 with no barrier, it gave a saddle in one. ", "Energies are electronic ones, extrapolated to no smearing, with no zero-point, thermal or entropy terms and no spin–orbit coupling. They hold for this slab and coverage, and the slab's size wasn't varied for this case.", "A lower adsorbed form may still lie nearby. ", "A surface that earlier steps prepared may not be in its lowest form. "], "doubts": ["Some of these results are doubtful; see the notes after them."], "reacting_bonds": {"mechanism_searched": "The reacting Si atom gains F, and the O atom from which it parts gains H. The proton goes by way of NH₃, which takes it and gives up one of its own.", "site_and_mechanism": "by a relay", "bonds_to_form": ["Si81–F121", "N123–H122", "O85–H124"], "bonds_to_break": ["F121–H122", "N123–H124", "Si81–O85"]}, "outcome": "One saddle was found on the path. After that the atoms had to be dragged into the product's bonding, and fell out of it when they were let go, so the path's end is no minimum. The path's end lies 0.40 eV above the saddle, so the whole step needs more than its barrier. The step's largest rise is from the adsorbed complex to the products apart.", "values": [{"quantity": "barrier, for a part of the step", "definition": "The energy of the saddle less that of the adsorbed complex. The path itself starts 0.40 eV above the latter, and no barrier between those two was calculated.", "eV": {"r²SCAN+rVV10": 0.44, "CCSD(T) on a cluster": 0.53, "HSE06-D3(BJ)": 0.49, "rev-vdW-DF2": 0.44, "RPBE": 0.42, "ωB97M-V on a cluster": 0.46}, "agreement": "The slab's 3 methods with dispersion span 0.05 eV, or 11% of r²SCAN+rVV10's value.", "zero_point_term_to_add_eV": {"r²SCAN+rVV10": 0.0}}, {"quantity": "saddle's energy from the gas, for a part of the step", "definition": "The energy of the saddle less that of the reactants apart. It's negative where the saddle lies below the gas's level.", "eV": {"r²SCAN+rVV10": -0.86, "CCSD(T) on a cluster": -0.54, "HSE06-D3(BJ)": -0.7, "rev-vdW-DF2": -0.74, "RPBE": -0.06, "ωB97M-V on a cluster": -0.67}, "agreement": "The slab's 3 methods with dispersion agree on the sign, and span 0.16 eV, or 19% of r²SCAN+rVV10's value. RPBE, without dispersion, has the same sign as r²SCAN+rVV10.", "zero_point_term_to_add_eV": {"r²SCAN+rVV10": 0.16}}, {"quantity": "largest rise", "definition": "Each method's own largest rise from one state to a later one, between the reactants and the products, among the states that it calculated. In r²SCAN+rVV10 it's from the adsorbed complex to the products apart.", "eV": null, "withheld_because": ["The surface after the step isn't the equation's product, since Si81–O85 formed again as it relaxed."]}, {"quantity": "adsorption energy", "definition": "The energy of the adsorbed complex less that of the reactants apart. It's negative where the gas binds, before it reacts. Only places near the reacting sites were searched.", "eV": {"r²SCAN+rVV10": -1.3, "CCSD(T) on a cluster": -1.07, "HSE06-D3(BJ)": -1.19, "rev-vdW-DF2": -1.19, "RPBE": -0.48, "ωB97M-V on a cluster": -1.13}, "agreement": "The slab's 3 methods with dispersion agree on the sign, and span 0.11 eV, or 8% of r²SCAN+rVV10's value. RPBE, without dispersion, has the same sign as r²SCAN+rVV10.", "zero_point_term_to_add_eV": {"r²SCAN+rVV10": 0.15}}, {"quantity": "reaction energy", "definition": "The energy of the products apart less that of the reactants apart. It's negative where the step releases energy. The surface after was relaxed from this path's end, and may not be in its lowest form.", "eV": null, "withheld_because": ["The surface after the step isn't the equation's product, since Si81–O85 formed again as it relaxed."]}, {"quantity": "reaction energy to the lowest product found", "definition": "The same equation's energy, to the lowest product of a separate search over sites and conformers, which a learned potential proposed and DFT relaxed. No path to that product was calculated. This case's series take this value. Its route or site: by a relay. In it O78 is bonded to H124 and Si54; Si81 is bonded to F119, F118, F121 and O85; F121 is bonded to Si81; H124 is bonded to O78.", "eV": {"r²SCAN+rVV10": -0.5, "HSE06-D3(BJ)": -0.4, "rev-vdW-DF2": -0.44, "RPBE": -0.27}, "agreement": "The slab's 3 methods with dispersion agree on the sign, and span 0.10 eV, or 20% of r²SCAN+rVV10's value. RPBE, without dispersion, has the same sign as r²SCAN+rVV10."}], "notes": ["Where two minima follow each other on the path, the saddle between them wasn't located. They can differ in conformation or in bonding.", "No rate is given, since the barrier or the vibrations that were calculated don't support one."], "states": {"about": "All of these are r²SCAN+rVV10's, unless a key names another method. An atom's number is its place in the cell, and a bonded neighbour is any atom within about 1.3 times the sum of the covalent radii, which at a saddle can be a mere contact. Energies count from the surface before the step, with any arriving gas far away. An imaginary wavenumber is from DFT's curvature along a direction that the optimiser's model gave, so its size is roughly a lower limit. Stiff vibrations are the harmonic ones above 1300 cm⁻¹, of the atoms around the reacting bonds alone. A slab's gap and edges are those of the whole thin slab at its k-points, surface states and underside included, so they aren't the material's own. Where a molecule has no bound empty level, its LUMO is a state of its box. The dipole is the whole cell's, and is positive where its positive end is on top. Bader's charges are from VASP's smooth valence density, in basins that critic2 found, and in tests lay up to 0.23 e from those of our DFT code (about 6% of Si's, and 10% of H's). ", "in_order": [{"state": "the surface before the step", "is": "a minimum", "lengths_Å": {"Si81–O85": 1.59}, "bonded_neighbours_Å": {"Si81": "F119 1.58, F118 1.59, O78 1.59, O85 1.59", "O85": "Si81 1.59, Si61 1.62"}, "bader_charges_e": {"Si81": 3.28, "O85": -1.62}, "gap_eV": {"r²SCAN+rVV10": 5.37, "HSE06-D3(BJ)": 6.05}, "band_edges_from_the_vacuum_eV": {"r²SCAN+rVV10": {"highest_filled": -6.1, "lowest_empty": -0.73}, "HSE06-D3(BJ)": {"highest_filled": -6.88, "lowest_empty": -0.83}}, "dipole_e_Å": 0.83, "angles_deg": {"Si81–O85–Si61": 147}}, {"state": "the first arriving gas", "is": "a molecule of HF", "lengths_Å": {"F121–H122": 0.92}, "stiff_vibrations_per_cm": [4055], "bonded_neighbours_Å": {"F121": "H122 0.92", "H122": "F121 0.92"}, "bader_charges_e": {"F121": -0.77, "H122": 0.77}, "homo_lumo_gap_eV": {"r²SCAN+rVV10": 9.72, "HSE06-D3(BJ)": 10.73}}, {"state": "the second arriving gas", "is": "a molecule of NH₃", "lengths_Å": {"N123–H124": 1.01}, "stiff_vibrations_per_cm": [1663, 1665, 3449, 3570, 3574], "bonded_neighbours_Å": {"N123": "H125 1.01, H124 1.01, H126 1.01", "H124": "N123 1.01"}, "bader_charges_e": {"N123": -1.23, "H124": 0.41}, "homo_lumo_gap_eV": {"r²SCAN+rVV10": 6.21, "HSE06-D3(BJ)": 6.75}}, {"state": "the adsorbed complex", "is": "a minimum off the path, the lowest that was found with the gas whole, which may lie at another site", "energy_eV": -1.3, "lengths_Å": {"N123–H122": 1.46, "F121–H122": 1.03, "N123–H124": 1.02, "F121–H108": 2.09, "F121–H107": 2.22}, "stiff_vibrations_per_cm": [1652, 1660, 2090, 3438, 3531, 3551], "bonded_neighbours_Å": {"H107": "N99 1.02", "H108": "N100 1.02", "F121": "H122 1.03", "H122": "F121 1.03", "N123": "H125 1.02, H126 1.02, H124 1.02", "H124": "N123 1.02"}, "bader_charges_e": {"H107": 0.49, "H108": 0.47, "F121": -0.82, "H122": 0.7, "N123": -1.29, "H124": 0.49, "sum over the atoms from the gas": 0.0}, "gap_eV": {"r²SCAN+rVV10": 5.31, "HSE06-D3(BJ)": 6.03}, "dipole_e_Å": 0.61}, {"state": "the path's start", "is": "a minimum", "energy_eV": -0.9, "lengths_Å": {"Si81–F121": 2.83, "N123–H122": 1.52, "O85–H124": 3.59, "F121–H122": 1.0, "N123–H124": 1.02, "Si81–O85": 1.59}}, {"state": "the saddle", "is": "a saddle", "energy_eV": -0.86, "lengths_Å": {"Si81–F121": 2.27, "N123–H122": 1.34, "O85–H124": 3.43, "F121–H122": 1.09, "N123–H124": 1.02, "Si81–O85": 1.6}, "angles_deg": {"H122–F121–Si81": 110, "O85–Si81–F121": 80, "F121–H122–N123": 178, "H124–N123–H122": 113, "N123–H124–O85": 79, "Si81–O85–H124": 95}, "stiff_vibrations_per_cm": [1376, 1453, 1515, 1663, 1693, 3227, 3405, 3543], "bonded_neighbours_Å": {"Si81": "F119 1.59, F118 1.60, F121 2.27, O85 1.60, O78 1.63", "O85": "Si81 1.60, Si61 1.61", "F121": "H122 1.09, Si81 2.27", "H122": "F121 1.09, N123 1.34", "N123": "H125 1.01, H124 1.02, H126 1.03, H122 1.34", "H124": "N123 1.02"}, "bader_charges_e": {"Si81": 3.28, "O85": -1.62, "F121": -0.81, "H122": 0.68, "N123": -1.3, "H124": 0.47}, "gap_eV": {"r²SCAN+rVV10": 5.35, "HSE06-D3(BJ)": 6.02}, "dipole_e_Å": 0.81}, {"state": "intermediate 1", "is": "a minimum", "energy_eV": -1.13, "lengths_Å": {"Si81–F121": 1.75, "N123–H122": 1.06, "O85–H124": 3.31, "F121–H122": 1.57, "N123–H124": 1.04, "Si81–O85": 1.65}}, {"state": "the path's end", "is": "no minimum, but the point to which the atoms were dragged", "energy_eV": -0.46, "lengths_Å": {"Si81–F121": 1.61, "N123–H122": 1.02, "O85–H124": 1.0, "F121–H122": 2.96, "N123–H124": 1.82, "Si81–O85": 2.32}, "other_bonds_since_the_reactants": "O57–Si81 formed"}, {"state": "the surface after the step", "is": "a minimum", "lengths_Å": {"Si81–F121": 1.59, "O85–H124": 1.0, "Si81–O85": 2.03}, "stiff_vibrations_per_cm": [3191], "bonded_neighbours_Å": {"Si81": "F118 1.59, F121 1.59, F119 1.63, O78 1.62, O85 2.03", "O85": "H124 1.00, Si61 1.66, Si81 2.03", "F121": "Si81 1.59", "H124": "O85 1.00"}, "bader_charges_e": {"Si81": 3.29, "O85": -1.54, "F121": -0.84, "H124": 0.72}, "gap_eV": {"r²SCAN+rVV10": 5.26, "HSE06-D3(BJ)": 6.03}, "band_edges_from_the_vacuum_eV": {"r²SCAN+rVV10": {"highest_filled": -6.2, "lowest_empty": -0.95}, "HSE06-D3(BJ)": {"highest_filled": -6.99, "lowest_empty": -0.96}}, "dipole_e_Å": 0.53}, {"state": "the leaving gas", "is": "a molecule of NH₃", "lengths_Å": {"N123–H122": 1.01}, "stiff_vibrations_per_cm": [1665, 1666, 3452, 3573, 3576], "bonded_neighbours_Å": {"H122": "N123 1.01", "N123": "H122 1.01, H126 1.01, H125 1.01"}, "bader_charges_e": {"H122": 0.42, "N123": -1.23}, "homo_lumo_gap_eV": {"r²SCAN+rVV10": 6.21, "HSE06-D3(BJ)": 6.76}}]}, "structures": {"about": "Positions in Å of the reacting groups and the atoms that hold them, with the vacuum along +z. The minima and saddles are r²SCAN+rVV10's. The slab is periodic in its plane, so two bonded atoms may be printed a cell apart.", "the path's start": "Si61 7.40 14.01 11.86; O78 3.80 13.29 12.39; Si81 4.94 13.15 13.50; O85 6.40 13.25 12.88; F118 4.68 14.38 14.47; F119 4.64 11.83 14.31; F121 6.59 12.91 15.79; H122 7.16 13.73 15.72; N123 8.09 14.93 15.63; H124 7.74 15.73 15.10; H125 8.35 15.26 16.55; H126 8.94 14.62 15.15", "the saddle": "Si61 7.38 14.01 11.86; O78 3.84 13.31 12.40; Si81 4.94 13.19 13.60; O85 6.38 13.27 12.88; F118 4.57 14.49 14.44; F119 4.47 11.86 14.32; F121 6.30 13.03 15.41; H122 7.03 13.84 15.41; N123 7.94 14.83 15.44; H124 7.64 15.68 14.97; H125 8.16 15.07 16.41; H126 8.82 14.53 14.99", "the surface after the step": "Si61 7.47 13.95 11.81; O78 4.06 13.30 12.30; Si81 4.73 13.40 13.77; O85 6.48 13.06 12.80; F118 5.45 14.73 14.26; F119 3.37 13.63 14.65; F121 5.11 12.03 14.50; H124 6.24 12.17 12.41"}, "notes_on_the_results": {"doubts": ["Its top sheet keeps the crystal's tilts. In r²SCAN+rVV10 another pattern of tilts is lower, by 9 meV for each NH₂."]}, "run_times": ["search for the lowest product with the learned potential PET-MAD and D3(BJ), 3 runs (120 to 126 atoms): 547 to 725 s each on 16 vCPUs (AMD EPYC, Intel Xeon).", "relaxations with the learned potential PET-MAD and D3(BJ) (120 atoms): 825 s on 8 vCPUs (AMD EPYC).", "search for the step's paths with the learned potential PET-MAD and D3(BJ) (126 atoms): 7,444 s on 16 vCPUs (AMD EPYC).", "starts for a second search with the learned potential PET-MAD and D3(BJ) (126 atoms): 640 s on 8 vCPUs (AMD EPYC).", "searches for saddles and their ends with a learned potential, and not DFT (126 atoms): 69 s on one shared H100.", "single points on a second search's paths with the learned potential PET-MAD and D3(BJ) (126 atoms): 401 s on 4 vCPUs (Intel Xeon).", "first guesses at the step's saddles with the learned potential PET-MAD and D3(BJ) (122 atoms): 376 s on 16 vCPUs (Intel Xeon).", "relaxations with a learned potential, and not DFT (122 atoms): 90 s on one shared H100.", "checks of the proposed structures with the learned potential PET-MAD and D3(BJ) (122 atoms): 33 s on 8 vCPUs (AMD EPYC).", "search for adsorbed complexes with the learned potential PET-MAD and D3(BJ), 3 runs (126 atoms): 766 to 927 s each on 16 vCPUs (AMD EPYC).", "single points of a molecule or a capped cluster in HSE06-D3(BJ), ωB97M-V, r²SCAN+rVV10, in a triple-zeta basis, in PySCF, 7 runs (2 to 16 atoms): 10 to 127 s each on 8 vCPUs (AMD EPYC).", "CCSD(T) of a molecule or a capped cluster in a triple-zeta basis, with MP2 in a quadruple-zeta one, in PySCF, 4 runs (2 to 10 atoms): 8 to 106 s each on 8 vCPUs (AMD EPYC).", "CCSD(T) of a molecule or a capped cluster in a triple-zeta basis, with MP2 in a quadruple-zeta one, in PySCF, 3 runs (12 to 16 atoms): 375 to 493 s each on 16 vCPUs (AMD EPYC)."]}